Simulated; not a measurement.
{"formula": "C9H7FO4", "space_group": "P-1", "property": "spin–orbit splittings at the band edges", "method": {"name": "r²SCAN with spin–orbit coupling", "program": "dft", "known_error": "In our tests on 11 semiconductors with no atom heavier than tellurium, r²SCAN's split-off energies were typically 5% under the measured ones (in Carrier and Wei, arXiv:cond-mat/0403409), while its gaps are usually too narrow, and its spin splittings have had only one test against measurement (Sakano et al., arXiv:1205.3005)."}, "notes": ["The bands, and so the gap, were made self-consistent with spin–orbit coupling, with no atom moved.", "The crystal has an inversion, which with time reversal keeps every level twofold, so no band's spins are split.", "Coordinates of k are in the reciprocal axes of the conventional cell.", "The remaining notes are on the crystal's structure and ground state.", "In a crystal of molecules, the gap in r²SCAN+rVV10 was typically 35 to 45% narrower than by G₀W₀ in our tests."], "structure": {"cell": {"a": 7.385, "b": 7.102, "c": 8.171, "alpha": 98.04, "beta": 107.69, "gamma": 98.57}, "sites": [["C", "2i", -0.0056, 0.4435, 0.2785], ["C", "2i", 0.0605, 0.7027, 0.8715], ["C", "2i", 0.0759, 0.2759, 0.0441], ["C", "2i", 0.1778, 0.5603, 0.3427], ["C", "2i", 0.255, 0.8301, 0.9326], ["C", "2i", 0.2605, 0.3897, 0.1064], ["C", "2i", 0.2639, 0.0939, 0.468], ["C", "2i", 0.3116, 0.5325, 0.2568], ["C", "2i", 0.49, 0.3447, 0.682], ["H", "2i", 0.1124, 0.5336, 0.6591], ["H", "2i", 0.152, 0.1807, 0.4455], ["H", "2i", 0.2183, 0.6732, 0.4582], ["H", "2i", 0.2575, 0.0048, 0.3466], ["H", "2i", 0.2485, 0.0063, 0.5642], ["H", "2i", 0.3609, 0.3703, 0.0357], ["H", "2i", 0.4675, 0.9257, 0.8579], ["O", "2i", 0.3371, 0.8324, 0.8107], ["O", "2i", 0.3322, 0.9256, 0.0828], ["O", "2i", 0.3742, 0.3562, 0.7595], ["O", "2i", 0.4531, 0.2199, 0.5323], ["F", "2i", 0.0312, 0.1404, 0.899]], "relaxed_in": "r²SCAN+rVV10", "starting_structure": "a measured one from the Crystallography Open Database"}, "values": {"r²SCAN_gap_without_the_coupling_eV": 3.34, "r²SCAN_gap_with_the_coupling_eV": 3.34, "valence_top_at": "zone-boundary point k = (0.5, −0.5, 0)", "conduction_bottom_at": "zone-boundary point k = (0.5, −0.5, 0)", "valence_spin_splitting_meV": 0, "valence_spin_splitting_coefficient_α_eV_Å": 0, "conduction_spin_splitting_meV": 0, "conduction_spin_splitting_coefficient_α_eV_Å": 0}, "ground_state": {"method": "r²SCAN+rVV10", "program": "dft", "energy_above_hull_meV_per_atom": 225, "magnetic_order": "none"}, "notes_on_the_results": {"notes": ["Without the coupling, neither edge is a threefold level that lies clear of the other bands, so no split-off energy is given.", "The remaining notes are on the crystal's structure and ground state.", "Its volume ends 11% smaller and its cell's b ends 6% shorter than in the measured structure from which it began. The calculation leaves out thermal and zero-point expansion."]}, "run_times": {"this_property": ["r²SCAN single point, 2 runs (42 atoms): 6 s (36 k-points) and 12 s (120 k-points) on 16 vCPUs (AMD EPYC).", "r²SCAN single point with band energies, 3 runs (42 atoms, 36 k-points): from 8 s (bands at 24 k-points) to 20 s (bands at 117 k-points) on 16 vCPUs (AMD EPYC), summing to 41 s.", "r²SCAN+SOC single point with band energies (42 atoms, 36 k-points, with a search for the band edges over many further k-points): 22 s on 16 vCPUs (AMD EPYC).", "Together these used 22 vCPU-minutes."]}}